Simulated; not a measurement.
{"formula": "HfSb", "space_group": "P2_13", "property": "electric field gradients and quadrupole couplings", "method": {"name": "r²SCAN", "program": "dft", "known_error": "In our tests on 74 crystals, 83 quadrupole couplings of various elements lay typically 10% from the measured ones, and within 25% four times in five, though small ones can be far off."}, "notes": ["The gradients are for atoms at rest. Vzz is the tensor's principal value of largest size. A coupling is the size of eQVzz/h, for the isotope's tabulated quadrupole moment Q (Stone, IAEA, INDC(NDS)-0833, 2021).", "Spin–orbit coupling is left out, which can move the gradients at and beside Hf and Sb. In our tests it moved some heavy elements' by next to nothing, and Bi's in Bi₂Se₃ by over half.", "The remaining notes are on the crystal's structure and ground state.", "A real form can lie above another if it is made at high pressure or temperature. DFT can also misrank two forms, as r²SCAN puts rutile above anatase, and hcp Co above bcc."], "caution": "Some of these results are doubtful; see the notes after them.", "structure": {"cell": {"a": 5.611}, "sites": [["Hf", "4a", 0.106, 0.106, 0.106], ["Sb", "4a", 0.4068, 0.4068, 0.4068]], "relaxed_in": "r²SCAN", "starting_structure": "a calculated one from the Materials Project"}, "values": {"sites": {"Hf": {"Vzz_1e21_V_per_m2": 6.67, "asymmetry": 0.0, "isotope": "177Hf", "quadrupole_coupling_size_MHz": 543, "highest_NQR_line_MHz": 116}, "Sb": {"Vzz_1e21_V_per_m2": -5.04, "asymmetry": 0.0, "Vzz_axis": "along ⟨111⟩ (towards a neighbouring Hf)", "isotope": "121Sb", "quadrupole_coupling_size_MHz": 66.2, "highest_NQR_line_MHz": 19.9}}}, "ground_state": {"method": "r²SCAN", "program": "dft", "energy_above_hull_meV_per_atom": 12, "magnetic_order": "none"}, "notes_on_the_results": {"notes": ["Among the atoms of Sb, Vzz lies along 4 different directions.", "By Löwdin's projections, Sb's p orbital along the axis of Vzz holds 1.20 electrons, and the two across it 1.17 each on average. These counts move charge from anions to cations, so they compare only between sites with like neighbours, and to about 0.03 electron. In our tests an imbalance of under 0.2 electron followed the gradient poorly.", "At Hf, a coarser mesh of k-points may change the gradient by up to a quarter, or by 0.04 × 10²¹ V/m² where it is small.", "The remaining notes are on the crystal's structure and ground state.", "The crystal lies 12 meV per atom above another structure of this formula, one from the Materials Project in space group Cmcm."]}, "run_times": {"this_property": ["r²SCAN single point with electric field gradients (8 atoms, 2,662 k-points): 19 s on 16 vCPUs (AMD EPYC).", "r²SCAN single point with electric field gradients (8 atoms, 1,024 k-points): 37 s on 4 vCPUs (AMD EPYC).", "r²SCAN single point (8 atoms, 500 k-points): 35 s on 4 vCPUs (AMD EPYC).", "Together these used 9.9 vCPU-minutes."]}}